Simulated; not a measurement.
{"property": "binding of a point defect to a dislocation", "host": "AlN", "host_structure": "wurtzite", "dislocation": "threading edge (a-type) dislocation", "burgers_vector": "1/3⟨11-20⟩, 3.11 Å long", "line": "[0001]", "glide_plane": "{1-100}", "form": "4 ring (rings as seen along the line)", "defect": "B in place of Al", "series": ["Substitutes for Al, and its vacancy, at the threading edge (a-type) dislocation (4 ring) in AlN, by defect", "B in place of Al at the dislocations of AlN, by dislocation"], "definition": "The defect's energy in the perfect crystal less that at its best place found at the core, each over the same cell without it, so that a positive value means attraction. The defect is defined by the atoms added and removed, and may take any shape. The main value has the Fermi level at the middle of each method's own gap, and on each side the charge that HSE06 makes stable there, among those found. The cores' own bands keep their filling.", "cell": "A periodic cell of 680 atoms, 10.0 Å long along the line, has two straight dislocations of opposite sign. Each lies 18 Å from the nearest other, and the cell was strained to cancel its mean stress, except along the line. One dislocation takes the defect.", "method": "Plane-wave PAW DFT in our DFT code, at 0 K, with no vibrations or spin–orbit coupling. Every run has a cutoff of 330 eV (the middle of its fade, and below the program's default for many elements) and Gaussian smearing of 0.01 eV. r²SCAN relaxed the structures, at its own lattice. The values in HSE06 and a dielectric-dependent r²SCAN hybrid (23.6% exact exchange, which is 1/ε∞ in r²SCAN) are single points on those. Each supercell's energy follows our DFT code's search for lower electronic states, magnetic ones included. The reference is a perfect supercell of 672 atoms with the same length along the line. Forces are under 0.02 eV/Å, at the k-point (¼, ¼, ¼). Charged cells have Kumagai and Oba's correction, with r²SCAN's static permittivity (a mean of 8.2), and the two cells are aligned by the potential at the atoms farthest from the cores. A charge counts only where our own test finds its carriers bound to the defect, and not spread through the cell or along a core. A carrier that only a hybrid's own relaxation would trap is missed.", "search": "At the core the learned potential PET-MAD made 63 relaxations, from unlike sites and from random leaps. At each charge of the main search another learned potential relaxed 43 starts. DFT relaxed 20 structures: the lowest of those and some sites picked for their strain or bonding, and at other charges its own lowest and some with a bond opened. The perfect crystal was searched likewise, with 14 in DFT.", "known_errors": "This kind of calculation missed its small check against measurements. In Si, r²SCAN binds neutral O 44% and neutral B 90% more strongly than measured, and neutral Au 53% more weakly, though measurements average over sites. A weaker check of sites, mostly against images of nitride alloys, passed with 9 of 10: in eight cases in GaN, AlN and diamond (four from one experiment) r²SCAN puts the solute on the observed side of the core, as its size alone would, and in GaN it picks the dislocation that gathers more Al, but not the one that gathers more Mg. Binding energies in other hosts, and the charge levels, are unchecked. In 15 repeats, a cell with 1.8 times the atoms changed r²SCAN's binding by 0.025 eV (3%) on average, and by up to 0.08 eV (20%) for a charged dopant in GaAs. In 5, a longer line changed it by 0.016 eV (1%) on average. In 29 random cases, two searches from different seeds, one twice as wide and neither with exchanges of atoms, gave main values within 0.05 eV in 25. For a vacancy and an interstitial in SiC they differed by 0.6 and 0.7 eV (19 and 66%). In 6 cases the energy at some charge differed by over 0.1 eV, so the other charges and the levels are less sure. On 67 bindings in 14 semiconductors, r²SCAN in VASP differed by 0.024 eV (2%) on average, and at most by 0.18 eV (43%), for Cu in InP. That leaves out five in which VASP ended in another spin state, and those in which it gave no value. In 58 tests of r²SCAN, PBEsol and RPBE on small cells, these settings gave forces within 0.5% of those at 600 eV with the default cores.", "doubts": ["Some of these results are doubtful; see the notes after them."], "charge": {"at_the_core": 0, "in_the_perfect_crystal": 0}, "binding_energy_eV": {"r²SCAN": 3.63, "HSE06": 3.58, "dielectric-dependent r²SCAN hybrid": 3.89}, "agreement": "All find attraction. They span 0.31 eV, or 8% of their mean size.", "by_charge": {"+2": {"r²SCAN at the core": "leaves holes in a band", "r²SCAN in the perfect crystal": "leaves holes in a band"}, "+1": {"r²SCAN at the core": "3 N at 1.45–1.52 Å, 1.0 μB, but not stable while the clean core is neutral, so the core itself may hold these carriers", "r²SCAN in the perfect crystal": "3 N at 1.53 Å, 1.0 μB"}, "0": {"r²SCAN at the core": "3 N at 1.41–1.48 Å, 0.0 μB", "r²SCAN in the perfect crystal": "4 N at 1.66–1.68 Å, 0.0 μB", "binding_eV": {"r²SCAN": 3.63, "HSE06": 3.58}}, "−1": {"r²SCAN at the core": "3 N at 1.41–1.49 Å, 1.0 μB, but not stable while the clean core is neutral, so the core itself may hold these carriers", "r²SCAN in the perfect crystal": "3 N at 1.60 Å, 1.0 μB, and metastable, as freeing carriers to a band gains 0.44 eV"}, "−2": {"r²SCAN at the core": "3 N at 1.40–1.49 Å, 0.0 μB, but not stable while the clean core is neutral, so the core itself may hold these carriers", "r²SCAN in the perfect crystal": "3 N at 1.67–1.68 Å, 0.0 μB, and metastable, as freeing carriers to a band gains 0.49 eV"}}, "charge_levels": {"about": "Transitions between the charges that count, in eV above the perfect crystal's valence edge, so with no shallow, hydrogen-like ones. HSE06 has only the charges that r²SCAN makes stable, or nearly so, in or near its gap, at the core or in the crystal. The core's are given only within the window in which the clean core stays neutral, as judged by the clean array's bands and by opening a bond to trap two carriers, with like trials of one. Here it's narrowed by a deeper trap, which separate runs found by relaxing a guest's charged form without the guest.", "r²SCAN": {"crystal's_gap": 4.91, "in_the_perfect_crystal": {"+1/0": 0.04}, "window": [0.56, 3.09], "at_the_core": "none found", "binding_eV_with_the_Fermi_level_at_the_window's_ends": [3.63, 3.63]}, "HSE06": {"crystal's_gap": 5.59, "in_the_perfect_crystal": {"+1/0": 0.51}, "window": [0.63, 3.72], "at_the_core": "none found", "binding_eV_with_the_Fermi_level_at_the_window's_ends": [3.58, 3.58]}}, "by_place": {"about": "r²SCAN's binding at each unlike place that it relaxed, with the charge 0 there and in the perfect crystal. It leaves out 1 where the defect didn't hold that charge or the other dislocation changed, which may be lower.", "columns": ["x from the core's middle (Å)", "y", "the clean site's volume (% over the crystal's)", "nearest atoms", "binding (eV)"], "rows": [[1.5, -2.1, -0.8, "3 N at 1.41–1.48 Å", 3.63], [-2.6, 1.8, 12.4, "3 N at 1.42–1.59 Å", 1.92], [0.0, -2.4, -8.9, "4 N at 1.57–1.66 Å", 1.75], [1.3, 0.1, 8.5, "3 N at 1.45–1.53 Å", 1.24], [13.2, -0.8, -1.1, "4 N at 1.66–1.68 Å", 0.16, "between the dislocations"], [0.3, -0.6, 8.5, "3 N at 1.52–1.59 Å", -0.83]]}, "structures_in_r²SCAN": {"about": "Of the main states. Atoms are given in Å from the guest, with z along the line, and at the core y normal to {1-100}. The crystal's nearest neighbours are 1.89 Å apart. A Löwdin charge depends on its basis, and suits only a comparison of the two places.", "clean_core": {"period_ang": 4.98, "in_4.98_ang_of_line": {"rings_of_3_4_5_or_7_atoms": {"4": 2}, "atoms_without_their_four_usual_neighbours": {"Al bonded to 5 N": 1, "N bonded to 5 Al": 1}}, "shortest_and_longest_bonds_ang": {"Al–N": [1.82, 2.23]}, "least_and_greatest_bond_angle_deg": [71, 149]}, "at_the_core": {"ang_from_the_core's_middle": 2.6, "side": "the extra half-plane's (compressed)", "clean_site's_Voronoi_volume_percent_over_the_crystal's": -0.8, "clean_site's_neighbours": {"N": 4}, "electron's_potential_energy_at_the_clean_site_over_the_far_atoms'_eV": -0.41, "nearest_atoms": "3 N at 1.41–1.48 Å", "ang_off_its_site": 0.73, "host_atoms_that_moved_over_0.3_bonds": 1, "Lowdin_charge_e": 0.36, "moment_added_to_the_cell_muB": 0.0, "atoms": ["B 0.00 0.00 0.00", "N -0.01 0.35 1.37", "N 1.27 -0.31 -0.70", "N -1.26 -0.34 -0.71", "Al 1.44 -2.08 -0.09", "Al -1.44 -2.11 -0.09", "Al -2.49 0.89 -0.08", "Al 2.50 0.93 -0.08", "Al 1.40 -0.29 2.31", "Al -1.40 -0.33 2.31", "Al 1.36 -0.24 -2.59", "Al -1.37 -0.28 -2.59", "N 1.45 -2.07 1.77", "N -1.46 -2.10 1.76", "N 0.01 -3.05 -0.72", "N -1.84 2.63 -0.67", "N -2.63 0.92 1.80", "N 2.64 0.95 1.80", "N -0.02 0.67 -3.27", "N 1.91 2.67 -0.67", "Al 0.04 3.37 -0.08"]}, "in_the_perfect_crystal": {"nearest_atoms": "4 N at 1.66–1.68 Å", "ang_off_its_site": 0.03, "host_atoms_that_moved_over_0.3_bonds": 0, "Lowdin_charge_e": 0.41, "moment_added_to_the_cell_muB": 0.0, "relaxation_volume_from_the_cell's_pressure_ang3": -10.1, "atoms": ["B 0.00 0.00 0.00", "N 0.00 0.00 1.66", "N 1.37 -0.79 -0.55", "N -1.37 -0.79 -0.55", "N 0.00 1.58 -0.55", "Al -1.53 -0.88 2.40", "Al 1.53 -0.88 2.40", "Al 0.00 1.77 2.40", "Al 0.00 1.74 -2.48", "Al 1.51 -0.87 -2.48", "Al -1.51 -0.87 -2.48", "Al -1.51 -2.64 -0.03", "Al 1.51 -2.64 -0.03", "Al -3.04 0.02 -0.03", "Al -1.54 2.63 -0.03", "Al 3.04 0.02 -0.03", "Al 1.54 2.63 -0.03", "N 0.00 0.00 -3.15"]}}, "notes_on_the_results": {"doubts": ["At the main charge, a state 0.07 eV lower in r²SCAN was set aside, as the other dislocation's bonds had changed in it.", "With the guest replaced by Al again, the dislocation relaxed up to 0.23 eV below the clean cell in r²SCAN. In every method such a fall is taken off the binding of each state whose core has changed in that way, which the main one's hasn't. A state that is only about halfway there is unsure by the whole fall, and a level includes any difference between its two charges' falls."]}, "run_times": ["r²SCAN relaxation of the host alone in the dipole's cell, with a search for lower electronic states, in our DFT code (680 atoms): 462 s on 16 vCPUs (AMD EPYC).", "a search of a defect's sites and shapes, with the learned potential PET-MAD, 2 runs (672 to 680 atoms): 140 to 294 s each on 16 vCPUs (AMD EPYC, Intel Xeon).", "r²SCAN relaxation of the defect in the dipole's cell, with a search for lower electronic states, in our DFT code, 20 runs (680 atoms): 23 to 172 s each on one H100.", "relaxations with a learned potential, and not DFT, 10 runs (672 to 680 atoms): 6 to 30 s each on one shared H100.", "r²SCAN relaxation of the host after the guest has left, in the dipole's cell, with a search for lower electronic states, in our DFT code, 4 runs (680 atoms): 26 to 29 s each on one H100.", "HSE06 single point of the defect in the dipole's cell, with a search for lower electronic states, in our DFT code, 3 runs (680 atoms): 40 to 41 s each on one H100.", "HSE06 single point of the host alone in the dipole's cell, with a search for lower electronic states, in our DFT code (680 atoms): 38 s on one H200.", "r²SCAN relaxation of carriers that the clean core traps, in the dipole's cell, with a search for lower electronic states, in our DFT code, 4 runs (680 atoms): 784 to 5,592 s each on 16 vCPUs (AMD EPYC, Intel Xeon).", "r²SCAN relaxation of the host after the guest has left, in the dipole's cell, with a search for lower electronic states, in our DFT code (680 atoms): 2,333 s on 16 vCPUs (Intel Xeon).", "HSE06 single point of carriers that the clean core traps, in the dipole's cell, with a search for lower electronic states, in our DFT code (680 atoms): 1,411 s on 32 vCPUs (Intel Xeon).", "HSE06 single point of the host after the guest has left, in the dipole's cell, with a search for lower electronic states, in our DFT code (680 atoms): 1,830 s on 32 vCPUs (Intel Xeon).", "dielectric-dependent r²SCAN hybrid single point of the defect in the dipole's cell, with a search for lower electronic states, in our DFT code (680 atoms): 54 s on one H100.", "dielectric-dependent r²SCAN hybrid single point of the host alone in the dipole's cell, with a search for lower electronic states, in our DFT code (680 atoms): 60 s on one H200.", "r²SCAN relaxation of the host alone in the perfect supercell, with a search for lower electronic states, in our DFT code (672 atoms): 371 s on 16 vCPUs (AMD EPYC).", "r²SCAN relaxation of the defect in the perfect supercell, with a search for lower electronic states, in our DFT code, 14 runs (672 atoms): 21 to 100 s each on one H100.", "HSE06 single point of the defect in the perfect supercell, with a search for lower electronic states, in our DFT code, 3 runs (672 atoms): 39 to 44 s each on one H100.", "HSE06 single point of the host alone in the perfect supercell, with a search for lower electronic states, in our DFT code (672 atoms): 45 s on one H200.", "dielectric-dependent r²SCAN hybrid single point of the defect in the perfect supercell, with a search for lower electronic states, in our DFT code (672 atoms): 52 s on one H100.", "dielectric-dependent r²SCAN hybrid single point of the host alone in the perfect supercell, with a search for lower electronic states, in our DFT code (672 atoms): 54 s on one H200."]}